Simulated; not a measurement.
{"formula": "Pt5AgAs", "space_group": "P4/mmm", "property": "orbital make-up of the electronic states", "method": {"name": "r²SCAN, with Löwdin's projections of the states", "program": "our DFT code", "known_error": "In our tests on 61 crystals, our DFT code and VASP agreed within 0.05 eV on a centre and 1 point on a share nine times in ten, but another choice of orbitals often changes a share by 10 to 60% of itself, and typically moves a centre by 0.1 eV, or by 0.3 for an early metal's d and 0.7 for a metal's p."}, "notes": ["Our DFT code projects the states on free atoms' orbitals, made orthogonal by Löwdin's method, and our own script averages over energy, so counts and shares are approximate.", "A shell's centre is the mean energy of the middle 80% of its filled states, over all its element's atoms, and its marks are the means around their 10% and 90% points. Its count includes its share of the bonds, so a formally empty shell has one too.", "Energies are from the Fermi level, and states are counted down to −12 eV, or −17 for As 4s and As 4p. A shell may have gaps between its marks, so its centre is a mean and needn't be a level. Weight in a distant band can pull a mark far out, and the centre too.", "Densities of states are of both spins, and are converged to about 5%, except beside narrow peaks and in dips. Those at the Fermi level are averaged over about 0.1 eV, so beside a steep edge they take in its tail.", "The rest of the states lies in shells that aren't named, such as most elements' outer s, or in no orbital, as between the atoms. Most metals' empty p shells aren't projected on, so their neighbours' counts and shares take in part of that weight.", "These states are calculated without spin–orbit coupling, which would split Pt 5d."], "structure": {"cell": {"a": 3.95, "c": 7.254}, "sites": [["Pt", "1a", 0, 0, 0], ["Pt", "4i", 0, 0.5, 0.2838], ["Ag", "1c", 0.5, 0.5, 0], ["As", "1b", 0, 0, 0.5]], "relaxed_in": "r²SCAN", "starting_structure": "a calculated one from the Alexandria database"}, "values": {"filled_shells": {"Pt 5d": {"electrons_per_atom": 9.0, "centre_eV": -2.99, "lower_mark_eV": -5.6, "upper_mark_eV": -0.8}, "Ag 4d": {"electrons_per_atom": 9.8, "centre_eV": -4.16, "lower_mark_eV": -5.7, "upper_mark_eV": -1.5}, "As 4s": {"electrons_per_atom": 1.6, "centre_eV": -12.66, "lower_mark_eV": -13.6, "upper_mark_eV": -4.6}, "As 4p": {"electrons_per_atom": 3.4, "centre_eV": -5.73, "lower_mark_eV": -7.6, "upper_mark_eV": -1.5}}, "states_at_the_fermi_level_per_eV_per_atom": 0.65, "mean_states_per_eV_per_atom_in_ranges_from_the_fermi_level": {"−1.5 to 0 eV": 1.24, "−0.3 to 0 eV": 0.79, "0 to 0.3 eV": 0.52, "0 to 1.5 eV": 0.32}, "shares_at_the_fermi_level_percent": {"Pt 5d": 72, "As 4p": 7, "Ag 4d": 5, "As 4s": 2, "the rest": 14}, "states_at_the_fermi_level_per_eV_per_atom_of_its_element": {"Pt 5d": 0.65, "Ag 4d": 0.21, "As 4s": 0.074, "As 4p": 0.33}}, "ground_state": {"method": "r²SCAN", "program": "our DFT code", "energy_above_hull_meV_per_atom": 46, "magnetic_order": "none"}, "notes_on_the_results": {"notes": ["Within 1.5 eV of the Fermi level the density of states, per eV and atom and averaged over about 0.1 eV, is highest (1.85) at −1.25 eV. Within 1.5 eV of the Fermi level it is lowest (0.19) at +0.70 eV."]}, "run_times": {"this_property": ["Our DFT code, r²SCAN single point with density of states (7 atoms, 405 k-points, 2,601-point k-mesh for the density of states): 33 s on 4 vCPUs (AMD EPYC)."]}}